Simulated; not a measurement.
{"step": "N2O* → NO* + N*", "covered_by": "CH2CHCH2*, 3 in the cell, or 3.0 a nm²", "face": "Rh(111)", "about": "Part of a network of reactions for the thermal atomic layer deposition of Rh on itself. The slab was cut from the crystal at rev-vdW-DF2's lattice (a = 3.811 Å), and is 6.6 Å thick, with its lowest 50% of atoms held. In rev-vdW-DF2's tests of this slab with Cl, CO and an adatom, a finer k-mesh than the energies' moved an energy of adsorption by up to 0.01 eV (0.6%), a wider cell (where the site was the same) by 0.04 eV (2.1%), and more held layers by 0.06 eV (3.0%), where the percentages are of those energies' mean size. The clean slab has no moment in rev-vdW-DF2, but r²SCAN+rVV10 has a magnetic state that is 3 meV an atom lower, which isn't used.", "method": "Plane-wave PAW DFT in our DFT code. rev-vdW-DF2 made the structures and vibrations, from starts that learned potentials proposed, and r²SCAN+rVV10, optB88-vdW and RPBE are single points on those structures. optB88-vdW is close kin to rev-vdW-DF2, so their agreement shows little. RPBE has no dispersion, so it binds large fragments too weakly, to the slab and to each other. A star marks what is adsorbed. Energies are electronic, with no zero-point energy unless they say so. PET-MAD ran with D3 dispersion. The slab is Rh64, with its lowest 32 atoms held, in a cell of 1.01 nm² by 22.5 Å, with a dipole correction. Its k-mesh is 2×2 shifted for structures and 3×3 shifted for energies, which are extrapolated from a Gaussian smearing of 0.2 eV. Each energy had a search for lower electronic states. rev-vdW-DF2's also tested for a magnet, and the other methods have spin only where it found one. In a bond or a structure the slab's atoms are marked (s) and the layer's (l), and z is from the slab's highest atom under the layer alone. Atoms count as bonded within 1.22 times the sum of their covalent radii plus 0.1 Å, and hollows of different stacking aren't told apart. Wavenumbers are with the slab held still, so by the reduced mass the stretch of a bond to one of its atoms is too low, by up to about half where that atom is much the lighter. The layer is held still too, so the stretch of a heavy atom's bond to one of its light atoms can be several times too low. The layer's copies are spectators, and whatever the equation names is added to them. Every structure has that same count, which stay whole on the slab but are arranged anew, and its energy is taken against the layer alone, as its own search arranged it, which needn't be the lowest way. What is added can squeeze the spectators into the rest of a small cell, which can cost more than on a wide face at this coverage. Only a metal atom that is added, bare or in a complex, may bond to spectators, and not if one of its ligands is their like. Any other bond to one counts as another species, and so as another step. Whether such a layer would form, or last at a process's temperature, isn't tested here. Each reactant and product is at its lowest found, in a cell of its own with the whole layer. But N2O* was sought by landing the free molecule, so a lower form may lie behind a barrier. A path may pass through such a form, and the values still count from the given one.", "the_layer_alone_in_rev-vdW-DF2": {"copies_by_their_bonds": {"C to 1 Rh (×3)": 3}}, "search": "The learned potential PET-MAD began 18 scans and 40 guesses with the bonds half made, tried tops in 64 further arrangements of the spectators, and refined the lowest. DFT tried 3 of its lowest paths, and a lower one may exist. Moves between sites, of the spectators too, are taken to be faster than the step.", "known_errors": ["Against 15 barriers of small molecules on Ru, Rh, Ir and NiAl, derived from measurements (three are those of functionals that match molecular beams, one of them RPBE), the mean absolute error was 0.41 eV (46% of the mean size) in rev-vdW-DF2, 0.50 (55%) in r²SCAN+rVV10, 0.35 (39%) in optB88-vdW and 0.16 (18%) in RPBE. On average rev-vdW-DF2 put the 7 from the gas 0.56 eV (77%) too low, the 5 splittings on the surface 0.29 eV (31%) too low and the 3 recombinations 0.28 eV (22%) too high. In rev-vdW-DF2, 29 differences between them of over 0.2 eV (0.87 on average) were 58% off, and 86% had the right sign. So rev-vdW-DF2 missed our pass mark (0.2 eV and 25%, with differences under 50% off and 85% right in sign). RPBE met it. Trends between faces are barely tested. No measured case had a halogen, a precursor or a large ligand, or was on Mo or a silicide.", "That check is of clean faces. Among spectators only two values were checked, water's binding among O on Ru and CO's barrier to burning among O on Rh (with 0.44 of a layer, against the measured 0.5), and the mean absolute error was 0.18 eV (20% of the mean size) in rev-vdW-DF2, 0.33 (37%) in r²SCAN+rVV10, 0.18 (21%) in optB88-vdW and 0.27 (30%) in RPBE. These are too few for a pass.", "A lower arrangement may exist. A fragment that is no step's reactant has seldom had such a start.", "Of 161 random states and tops on covered faces, a search twice as long from another seed found one lower by over 0.1 eV for 29 (18%), by 1.12 eV at most, and only a higher one for 25. It found one for 1 of the 2 that had none.", "In 14 random cases with no spin in the narrower cells, VASP's r²SCAN+rVV10 gave the saddles' heights over their two ends within 0.008 eV of this program's on average (1.0% of their mean size), and 0.04 eV at worst."], "outcome": "The top is a saddle that was converged on DFT's forces, with a negative curvature along its mode. DFT relaxations from its two sides gave the structures before and after it. Those could stop at 0.05 eV/Å, so either may be a shelf and no true minimum.", "top_above_the_reactants_eV": {"covered": {"rev-vdW-DF2": 0.23, "r²SCAN+rVV10": 0.19, "optB88-vdW": 0.29, "RPBE": 0.37, "range": "0.18 eV, 67% of their mean size (0.10 eV without RPBE)"}, "clean": {"rev-vdW-DF2": 0.2, "r²SCAN+rVV10": 0.16, "optB88-vdW": 0.19, "RPBE": 0.37}}, "top_above_the_free_molecule_eV": {"covered": {"rev-vdW-DF2": -0.51, "r²SCAN+rVV10": -0.75, "optB88-vdW": -0.51, "RPBE": 0.8, "range": "1.55 eV, 241% of their mean size (0.24 eV without RPBE)", "signs": "differ, but only by RPBE's"}, "clean": {"rev-vdW-DF2": -0.4, "r²SCAN+rVV10": -0.63, "optB88-vdW": -0.38, "RPBE": 0.59}}, "top_above_the_products_eV": {"covered": {"rev-vdW-DF2": 2.03, "r²SCAN+rVV10": 2.13, "optB88-vdW": 1.97, "RPBE": 1.93, "range": "0.20 eV, 10% of their mean size (0.16 eV without RPBE)"}, "clean": {"rev-vdW-DF2": 2.1, "r²SCAN+rVV10": 2.21, "optB88-vdW": 2.06, "RPBE": 2.11}}, "reaction_energy_eV": {"covered": {"rev-vdW-DF2": -1.8, "r²SCAN+rVV10": -1.94, "optB88-vdW": -1.68, "RPBE": -1.56, "range": "0.38 eV, 22% of their mean size (0.26 eV without RPBE)", "signs": "agree"}, "clean": {"rev-vdW-DF2": -1.91, "r²SCAN+rVV10": -2.05, "optB88-vdW": -1.86, "RPBE": -1.74}}, "rise_of_the_top_from_the_clean_face_eV": {"rev-vdW-DF2": -0.11, "r²SCAN+rVV10": -0.12, "optB88-vdW": -0.13, "RPBE": 0.21, "range": "0.34 eV, 239% of their mean size (0.02 eV without RPBE)", "signs": "differ, but only by RPBE's"}, "entrance": "PET-MAD pressed the molecule through the layer onto the slab and lifted it off in several ways, and DFT relaxed only the highest point of the lowest one or two, with the height of its centre held and springs that keep its bonds from stretching far, which can raise it. A point whose layer then moved by over 0.8 Å is passed over, so the easiest way in may be lower. It lay 2.0 Å from the slab, and at -0.23 eV against the free molecule in rev-vdW-DF2. So no clear barrier over the gas was seen, but the potential may hide one further in. The layer moved by up to 0.5 Å in that relaxation, so a point further in may lie higher.", "rates": {"about": "By transition-state theory, at kT/h over the highest in free energy of the top and the two sides, with no tunnelling, diffusion or count of equivalent paths. Where two fragments meet, a constant is per site, and is to be multiplied by both coverages. The adsorbate's atoms vibrate harmonically on a rigid slab, with imaginary modes and those under 50 cm⁻¹ raised to that, which understates the entropy of what is loosely bound. They leave out the layer's own vibrations and the entropy of its arrangements.", "°C": [200, 300, 400], "forward": {"rev-vdW-DF2_zero_point_change_to_the_top_eV": -0.04, "rev-vdW-DF2_prefactor_over_the_top_at_300_°C_per_s": "2.1e+12", "log10_rate_constant_per_s": {"rev-vdW-DF2": [10.3, 10.7, 10.9], "r²SCAN+rVV10": [10.7, 11.0, 11.2], "optB88-vdW": [9.6, 10.1, 10.4], "RPBE": [8.8, 9.4, 9.9], "range": [1.9, 1.6, 1.3], "range_without_RPBE": [1.1, 0.9, 0.8]}}, "backward": {"rev-vdW-DF2_zero_point_change_to_the_top_eV": -0.04, "rev-vdW-DF2_prefactor_over_the_top_at_300_°C_per_s": "6.7e+12", "log10_rate_constant_per_s": {"rev-vdW-DF2": [-8.4, -4.6, -2.0], "r²SCAN+rVV10": [-9.5, -5.6, -2.8], "optB88-vdW": [-7.8, -4.2, -1.6], "RPBE": [-7.4, -3.8, -1.3], "range": [2.1, 1.8, 1.5], "range_without_RPBE": [1.7, 1.4, 1.2]}}, "from_the_gas": {"about": "Of an ideal gas that is trapped at every collision, and then either leaves or takes this step, on 15 sites a nm². It assumes a free way to where the path begins, which may be a ready hole in the layer, so the real chance may be orders of magnitude lower.", "collisions_per_site_and_s_at_10_Pa": [12000.0, 11000.0, 10000.0], "log10_chance_per_collision_if_the_way_in_is_free": {"rev-vdW-DF2": [0.0, -0.1, -0.2], "r²SCAN+rVV10": [0.0, 0.0, 0.0], "optB88-vdW": [0.0, -0.1, -0.2], "RPBE": [-12.2, -10.7, -9.6], "range": [12.2, 10.7, 9.6], "range_without_RPBE": [0.0, 0.1, 0.2]}}}, "in_rev-vdW-DF2": {"apart": {"N2O*": "N to 1 Rh; O to 1 Rh", "N*": "N to 3 Rh", "NO*": "N to 3 Rh"}, "along_the_path": {"before": {"eV_against_the_top_on_the_structures_mesh": -0.16, "parting_N1–N2_Å": 1.34, "bonded": "N to 3 Rh; N to 1 Rh; O to 1 Rh"}, "top": {"eV_against_the_top_on_the_structures_mesh": 0.0, "parting_N1–N2_Å": 1.68, "bonded": "N to 3 Rh; N to 1 Rh; O to 1 Rh"}, "after": {"eV_against_the_top_on_the_structures_mesh": -1.11, "parting_N1–N2_Å": 2.94, "bonded": "N to 3 Rh; N to 2 Rh; O to 1 Rh"}}, "at_the_top": {"bonds_to_the_slab_Å": {"N1–Rh(s)": [1.91, 2.02, 2.05], "N2–Rh(s)": [2.07], "O3–Rh(s)": [2.15]}, "own_bonds_Å": {"N1–N2": 1.68, "N2–O3": 1.27}, "bader_charge_e": -1.04, "bader_charges_e": {"N1": -0.6, "N2": 0.1, "O3": -0.54}, "work_function_eV": {"the_layer_alone": 4.13, "with_it": 4.45}, "wavenumbers_cm-1": "313i 179 204 286 366 451 503 611 1115", "to_the_nearest_spectators_Å": ["O3–H(l) 2.53", "O3–H(l) 2.57", "O3–H(l) 3.31"], "structure_Å": "N1 0.00 0.00 1.06; N2 0.96 1.13 1.86; O3 0.37 2.26 1.88; Rh(s) 1.54 0.72 -0.08; Rh(s) -1.29 0.68 -0.17; Rh(s) 0.14 -1.62 -0.12; Rh(s) 0.14 3.02 -0.12; H(l) -0.91 4.34 2.49; H(l) 1.14 4.65 2.40; H(l) -2.92 2.10 2.17"}}, "notes": ["In RPBE the reactant lies above the free molecule at this structure, so barriers and rates from that state mean little there."], "run_times": ["a search for a fragment's layers with the learned potential PET-MAD (136 atoms): 3,012 s on 16 vCPUs (AMD EPYC).", "anneals by molecular dynamics, and relaxations with a learned potential, and not DFT (88 atoms): 107 s on one shared H100.", "relaxations with a learned potential, and not DFT (88 atoms): 1 s on one shared H100.", "rev-vdW-DF2 relaxation of a slab in our DFT code, 5 runs (88 atoms): 83 to 133 s each on 16 vCPUs (AMD EPYC).", "rev-vdW-DF2 single point on a slab in our DFT code, with a search for lower electronic states, 4 runs (88 to 91 atoms): 24 to 1,016 s each on 16 vCPUs (AMD EPYC, Intel Xeon).", "a search for a fragment's poses with the learned potential PET-MAD (67 atoms): 658 s on 16 vCPUs (AMD EPYC).", "a search for a step's saddles with the learned potential PET-MAD, 2 runs (67 to 91 atoms): 582 to 727 s each on 16 vCPUs (AMD EPYC).", "a search for a fragment's poses among spectators with the learned potential PET-MAD (91 atoms): 791 s on 16 vCPUs (AMD EPYC).", "rev-vdW-DF2 search for a saddle and its ends in our DFT code, with the learned potential PET-MAD choosing the steps (91 atoms): 1,865 s on 16 vCPUs (Intel Xeon).", "r²SCAN+rVV10 single point on a slab in our DFT code, with a search for lower electronic states, 2 runs (88 to 91 atoms): 127 to 218 s each on 16 vCPUs (AMD EPYC, Intel Xeon).", "optB88-vdW single point on a slab in our DFT code, with a search for lower electronic states, 2 runs (88 to 91 atoms): 69 to 74 s each on 16 vCPUs (AMD EPYC).", "RPBE single point on a slab in our DFT code, with a search for lower electronic states, 2 runs (88 to 91 atoms): 41 to 45 s each on 16 vCPUs (AMD EPYC).", "rev-vdW-DF2 force constants of an adsorbate by finite differences in our DFT code (91 atoms): 281 s on 16 vCPUs (AMD EPYC)."]}